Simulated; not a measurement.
{"formula": "KCu3S2", "space_group": "C2/m", "property": "spin–orbit splittings at the band edges", "method": {"name": "r²SCAN with spin–orbit coupling", "program": "dft", "known_error": "In our tests on 11 semiconductors with no atom heavier than tellurium, r²SCAN's split-off energies were typically 5% under the measured ones (in Carrier and Wei, arXiv:cond-mat/0403409), while its gaps are usually too narrow, and its spin splittings have had only one test against measurement (Sakano et al., arXiv:1205.3005)."}, "notes": ["The bands, and so the gap, were made self-consistent with spin–orbit coupling, with no atom moved.", "The crystal has an inversion, which with time reversal keeps every level twofold, so no band's spins are split.", "Coordinates of k are in the reciprocal axes of the conventional cell.", "The remaining notes are on the crystal's structure and ground state.", "A real form can lie above another if it is made at high pressure or temperature. DFT can also misrank two forms, as r²SCAN puts rutile above anatase, and hcp Co above bcc.", "r²SCAN puts Cu's and Ag's filled d levels too high, so such a compound's gap is typically 0.6 to 1.1 eV too narrow, and can close."], "values": {"r²SCAN_gap_without_the_coupling_eV": 0.77, "r²SCAN_gap_with_the_coupling_eV": 0.77, "valence_top_at": "zone-boundary point k = (1, 0, −0.5)", "conduction_bottom_at": "Γ", "valence_spin_splitting_meV": 0, "valence_spin_splitting_coefficient_α_eV_Å": 0, "conduction_spin_splitting_meV": 0, "conduction_spin_splitting_coefficient_α_eV_Å": 0}, "measured": ["Measured: band gap 1.46 eV (powder, UV-vis absorption)."], "structure": {"cell": {"a": 14.52, "b": 3.869, "c": 8.246, "beta": 113.04}, "sites": [["K", "4i", 0.1338, 0, 0.0434], ["Cu", "4i", 0.0649, 0, 0.4115], ["Cu", "4i", 0.31, 0, 0.5799], ["Cu", "4i", 0.4061, 0, 0.3614], ["S", "4i", 0.1935, 0, 0.691], ["S", "4i", 0.4774, 0, 0.7589]], "relaxed_in": "r²SCAN", "starting_structure": "a measured one from the Crystallography Open Database"}, "ground_state": {"method": "r²SCAN", "program": "dft", "energy_above_hull_meV_per_atom": 23, "magnetic_order": "none"}, "notes_on_the_results": {"notes": ["Without the coupling, neither edge is a threefold level that lies clear of the other bands, so no split-off energy is given.", "The remaining notes are on the crystal's structure and ground state.", "The crystal lies 23 meV per atom above another structure of this formula, one built by analogy with a form of CsCu₃S₂, in space group P-3m1."]}, "run_times": {"this_property": ["r²SCAN+SOC single point with band energies (12 atoms, 80 k-points, with a search for the band edges over many further k-points): 15 s on 16 vCPUs (AMD EPYC)."]}}